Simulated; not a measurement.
{"molecule": "CoCp(CO)2", "what": "How dicarbonyl(cyclopentadienyl)cobalt ionises, takes up an electron and breaks into ions, in the gas", "formula": "C7H5CoO2", "ligands": {"Cp": "cyclopentadienyl", "CO": "carbonyl"}, "about": "Each species is calculated as one molecule in vacuum, in its lowest form found. Molecules are chosen to fill series, and some have never been made.", "series": ["The ions of MCp(CO)2, in the gas", "The ions of Co(CO)2X, in the gas", "The ions of CoCp(CO)ₙ, in the gas", "Ions by the loss of Cp from MCp(CO)2, in the gas", "Ions by the loss of X from Co(CO)2X, in the gas", "Ions by the loss of Cp from CoCp(CO)ₙ, in the gas", "Ions by the loss of CO from MCp(CO)2, in the gas", "Ions by the loss of CO from Co(CO)2X, in the gas"], "method": {"program": "PySCF 2.15.1, with density fitting. Our own code converges most of its orbitals, by direct minimisation, moves the atoms, and does some of its sums in a faster order.", "structures": "Relaxed in ωB97X-D3(BJ) and def2-TZVP (def2-SVP on C and H past 12 atoms), with core potentials beyond Kr, and with diffuse s and p functions for an anion. Differences of its forces gave the harmonic vibrations. Hirshfeld's charges and spins rest on spherical, spin-restricted Hartree–Fock atoms in their ground configurations, with fractional fillings.", "search": "A neutral's shapes, conformers and spins were searched with the learned potential OrbMol-v2, and then with DFT. Each ion was relaxed in its likely spins, first in def2-SVP, from the neutral's structure, from forms that the potential proposed and, with up to 8 atoms, from stretched and bent ones. It's the lowest form that any start reached, even if its bonds changed. Other isomers weren't searched for, and may lie lower.", "energies": "Differences of single points on those structures, with all electrons and scalar relativity (X2C), in x2c-TZVPPall with diffuse s, p and d functions (on H, x2c-TZVPall with a diffuse s). Each electronic state is the lowest found in ωB97X-D3(BJ), and the other methods start from it. Open shells are unrestricted, and so is a singlet where that was found to lower it. The main method is ωB97M-V, whose VV10 term is added after convergence, and B2GP-PLYP is a double hybrid. Each species has the spin that is lowest in ωB97M-V, unless all three other functionals put another lower. PBE0, and r²SCAN more so, tend to spread a hole or an extra electron too widely, which makes such ions too stable. An anion counts only if it holds its electron, in ωB97M-V and at its own structure, since the energy of one that doesn't depends on the basis.", "CCSD(T)": "On BHandHLYP's determinant of the same state, in x2c-QZVPPall with diffuse s to f functions (on H, x2c-TZVPPall with diffuse s and p). The empty orbitals are cut to the natural ones with fillings over about 10⁻⁴, and MP2 adds the rest. The valence is correlated, with the outer core of groups 1 to 12 and the filled d shell of groups 13 and 14. It isn't extrapolated to a complete basis.", "shared_terms": "Every method's value includes the same spin–orbit shift, from two-component X2C with Boettger's screening, in a split-valence basis, with 30% exact and 70% non-collinear Slater exchange, whose spin part is scaled where a transition metal's spin would otherwise change. In tests that scaling itself lowered a state by up to 0.14 eV (2% of an ionisation energy), and which states had it isn't recorded. The shift can also miss much of a degenerate level's lowering, which matters most in small radicals of heavy metals. Adiabatic values and thresholds are for 0 K, with the same unscaled zero-point energies. Vertical ones have none. An affinity is positive where the anion lies below the neutral.", "neutrals_whose_search_was_refined_in_PBE0-D3(BJ)_in_dft": ["CoCp(CO)2", "Co(CO)2", "Cp", "CoCp(CO)", "CO"]}, "checks_against_measurements": ["On 24 measured vertical ionisation energies of transition metals' compounds (d⁰ and d¹⁰ halides and oxides, metallocenes and two carbonyls), ωB97M-V is off by a mean of 0.22 eV (2.3%), which passes the limit of 5% that was set beforehand, as do its trends. Its mean signed error is -0.7%, and its largest is 0.64 eV. Its differences between related molecules are 32% off, and 27 of the 30 that are clearly not zero have the right sign. The other methods' mean errors are PBE0-D3(BJ) 3.5% on 24, r²SCAN-D4 4.2% on 24, B2GP-PLYP-D3(BJ) 4.2% on 24, CCSD(T) 1.6% on 16.", "On 23 measured adiabatic ionisation energies of transition metals' compounds (small oxides, carbonyls, Cp compounds and three monofluorides), ωB97M-V is off by a mean of 0.22 eV (2.9%), which passes the limit of 5% that was set beforehand, as do its trends. Its mean signed error is -1.8%, and its largest is 0.68 eV. Its differences between related molecules are 16% off, and 37 of the 38 that are clearly not zero have the right sign. The other methods' mean errors are PBE0-D3(BJ) 2.4% on 23, r²SCAN-D4 2.7% on 23, B2GP-PLYP-D3(BJ) 7.1% on 23, CCSD(T) 1.7% on 14.", "On 36 measured adiabatic electron affinities of transition metals' compounds (mostly oxides and carbonyls, with only two halides), ωB97M-V is off by a mean of 0.20 eV (9.8%), which passes the limit of 12% that was set beforehand, as do its trends. It had no case like this one, so this counts as unchecked.", "On 14 measured vertical detachment energies (two thirds of them of metal halides' closed-shell anions), ωB97M-V is off by a mean of 0.13 eV (2.7%), but that is too few to judge. It gave no value for 1 more. Its mean signed error is -2.0%, and its largest is 0.22 eV. Its differences between related molecules are 17% off, and 5 of the 5 that are clearly not zero have the right sign. The other methods' mean errors are PBE0-D3(BJ) 11.1% on 14, r²SCAN-D4 15.0% on 14, B2GP-PLYP-D3(BJ) 5.4% on 14, CCSD(T) 1.2% on 14.", "On 16 measured thresholds of dissociative ionisation (of halomethanes, three hydrides and three carbonyls), ωB97M-V is off by a mean of 0.25 eV (2.1%), which passes the limit of 3% that was set beforehand, as do its trends. It had no case like this one, so this counts as unchecked.", "Vertical affinities and the other thresholds have no check of their own."], "check_of_the_search": "120 of these molecules, of up to 25 atoms, were drawn at random and calculated again from other starts, with twice the search. Of 63 main-group ones, 59 kept their ionisation energies and adiabatic affinity within 0.05 eV (about 0.5% of an ionisation energy), and in 1 a value changed by over 0.2 eV or only one search found the ion. Of 57 with a transition metal, 54 kept their ionisation energies and adiabatic affinity within 0.05 eV (about 0.5% of an ionisation energy), and in none a value changed by over 0.2 eV or only one search found the ion.", "check_in_a_second_code": "Psi4 1.11 repeated ωB97M-V's single points for 56 small molecules drawn at random, from its own first guess and with no search for the electronic state. Of 99 adiabatic ionisation energies and affinities, 88 agree within 0.02 eV (about 0.2% of an ionisation energy, or 1% of an affinity), and 9 differ by over 0.1 eV. In 8 of those Psi4's total energies are the higher, as they would be if it stopped in a higher state. The median difference is 0.3 meV. ", "doubts": ["Some of these results are doubtful; see the notes after them."], "ionisation": {"vertical_ionisation_energy": {"eV": {"ωB97M-V": 7.36, "PBE0-D3(BJ)": 7.41, "r²SCAN-D4": 7.57, "B2GP-PLYP-D3(BJ)": 8.43, "CCSD(T)": 7.9}, "agreement": "They agree on its sign, and span 1.07 eV (15% of ωB97M-V's).", "of_which_eV": {"spin–orbit": 0.0}}, "adiabatic_ionisation_energy": {"eV": {"ωB97M-V": 6.85, "PBE0-D3(BJ)": 7.01, "r²SCAN-D4": 7.33, "B2GP-PLYP-D3(BJ)": 8.16, "CCSD(T)": 7.37}, "agreement": "They agree on its sign, and span 1.31 eV (19% of ωB97M-V's).", "of_which_eV": {"zero-point": 0.0, "spin–orbit": 0.0}}, "the_ion's_relaxation_from_the_neutral's_structure_in_ωB97M-V_eV": -0.51, "the_orbital_that_is_emptied_in_ωB97M-V": {"percent_on": {"Co 3d": 59, "C 2p": 28, "O 2p": 10}, "rms_radius_Å": 1.5, "without_that_electron_it_is_a": "doublet"}}, "attachment": {"adiabatic_electron_affinity": {"eV": {"ωB97M-V": 0.54, "PBE0-D3(BJ)": 0.63, "r²SCAN-D4": 0.64, "B2GP-PLYP-D3(BJ)": -1.34, "CCSD(T)": 0.24}, "agreement": "They disagree on its sign, and span 1.98 eV (367% of ωB97M-V's).", "of_which_eV": {"zero-point": 0.16, "spin–orbit": 0.0}}, "anion's_vertical_detachment_energy": {"eV": {"ωB97M-V": 1.12, "PBE0-D3(BJ)": 1.21, "r²SCAN-D4": 1.25, "B2GP-PLYP-D3(BJ)": 0.17, "CCSD(T)": 1.05}, "agreement": "They agree on its sign, and span 1.08 eV (96% of ωB97M-V's).", "of_which_eV": {"spin–orbit": 0.0}}, "the_extra_electron's_orbital_in_the_relaxed_anion_in_ωB97M-V": {"percent_on": {"Co 3d": 62, "C 2p": 21, "C 2s": 12, "beyond the free atoms' filled and partly filled shells": 4}, "rms_radius_Å": 1.6, "note": "One of the two states is a broken-symmetry singlet, which can make this orbital too local.", "without_that_electron_it_is_a": "singlet"}, "notes": ["At the neutral's structure, CoCp(CO)2⁻ isn't bound in these calculations, so no vertical affinity is given."]}, "breaking": {"a_threshold_is": "The least energy that an electron has to bring, for two parts at rest in their lowest forms. An ion can appear later than that, since no barrier or rate of breaking is calculated, and attachment happens only at the molecule's resonances, which aren't calculated either. A negative threshold means that the step gives out energy. To break a bond into neutrals or an ion pair, an electron usually has to excite the molecule first, which can take several eV more than the energy given. Only the breaks that are listed were calculated, and another, such as one within a ligand or the loss of H2 or HX, may need less.", "breaks": [{"parts": [{"species": "Co(CO)2", "name": "dicarbonylcobalt", "spins": {"Co(CO)2": "doublet", "Co(CO)2⁺": "triplet", "Co(CO)2⁻": "singlet"}, "in_ωB97M-V_eV": {"adiabatic ionisation energy": 6.65, "adiabatic electron affinity": 0.69}}, {"species": "Cp", "name": "cyclopentadienyl radical", "spins": {"Cp": "doublet", "Cp⁺": "triplet", "Cp⁻": "singlet"}, "in_ωB97M-V_eV": {"adiabatic ionisation energy": 8.32, "adiabatic electron affinity": 1.78}}], "thresholds": [{"bond dissociation energy at 0 K": "CoCp(CO)2 → Co(CO)2 + Cp", "eV": {"ωB97M-V": 3.33, "PBE0-D3(BJ)": 3.38, "r²SCAN-D4": 3.78, "B2GP-PLYP-D3(BJ)": 3.83, "CCSD(T)": 4.17}, "agreement": "They agree on its sign, and span 0.84 eV (25% of ωB97M-V's).", "of_which_eV": {"zero-point": -0.25, "spin–orbit": -0.01}}, {"dissociative ionisation": "e⁻ + CoCp(CO)2 → Co(CO)2⁺ + Cp + 2 e⁻", "eV": {"ωB97M-V": 9.99, "PBE0-D3(BJ)": 10.23, "r²SCAN-D4": 11.12, "B2GP-PLYP-D3(BJ)": 11.57, "CCSD(T)": 11.32}, "agreement": "They agree on its sign, and span 1.58 eV (16% of ωB97M-V's).", "of_which_eV": {"zero-point": -0.23, "spin–orbit": -0.01}, "dissociation_energy_of_CoCp(CO)2⁺_into_these_in_ωB97M-V_eV": 3.13}, {"dissociative ionisation": "e⁻ + CoCp(CO)2 → Co(CO)2 + Cp⁺ + 2 e⁻", "eV": {"ωB97M-V": 11.65, "PBE0-D3(BJ)": 11.62, "r²SCAN-D4": 11.97, "B2GP-PLYP-D3(BJ)": 12.01, "CCSD(T)": 12.56}, "agreement": "They agree on its sign, and span 0.94 eV (8% of ωB97M-V's).", "of_which_eV": {"zero-point": -0.17, "spin–orbit": -0.01}, "dissociation_energy_of_CoCp(CO)2⁺_into_these_in_ωB97M-V_eV": 4.8}, {"dissociative attachment": "e⁻ + CoCp(CO)2 → Co(CO)2⁻ + Cp", "eV": {"ωB97M-V": 2.64, "PBE0-D3(BJ)": 2.5, "r²SCAN-D4": 2.74, "B2GP-PLYP-D3(BJ)": 4.29, "CCSD(T)": 3.54}, "agreement": "They agree on its sign, and span 1.79 eV (68% of ωB97M-V's).", "of_which_eV": {"zero-point": -0.26, "spin–orbit": -0.01}, "dissociation_energy_of_CoCp(CO)2⁻_into_these_in_ωB97M-V_eV": 3.18}, {"dissociative attachment": "e⁻ + CoCp(CO)2 → Co(CO)2 + Cp⁻", "eV": {"ωB97M-V": 1.55, "PBE0-D3(BJ)": 1.65, "r²SCAN-D4": 2.09, "B2GP-PLYP-D3(BJ)": 1.99, "CCSD(T)": 2.35}, "agreement": "They agree on its sign, and span 0.80 eV (52% of ωB97M-V's).", "of_which_eV": {"zero-point": -0.24, "spin–orbit": -0.01}, "dissociation_energy_of_CoCp(CO)2⁻_into_these_in_ωB97M-V_eV": 2.09}, {"ion pair": "e⁻ + CoCp(CO)2 → Co(CO)2⁺ + Cp⁻ + e⁻", "eV": {"ωB97M-V": 8.2, "PBE0-D3(BJ)": 8.5, "r²SCAN-D4": 9.43, "B2GP-PLYP-D3(BJ)": 9.74, "CCSD(T)": 9.5}, "agreement": "They agree on its sign, and span 1.54 eV (19% of ωB97M-V's).", "of_which_eV": {"zero-point": -0.23, "spin–orbit": -0.01}}]}, {"parts": [{"species": "CoCp(CO)", "name": "carbonyl(cyclopentadienyl)cobalt", "spins": {"CoCp(CO)": "triplet", "CoCp(CO)⁺": "quartet", "CoCp(CO)⁻": "doublet"}, "in_ωB97M-V_eV": {"adiabatic ionisation energy": 7.19, "adiabatic electron affinity": 0.83}}, {"species": "CO", "name": "carbon monoxide", "spins": {"CO": "singlet", "CO⁺": "doublet"}, "in_ωB97M-V_eV": {"adiabatic ionisation energy": 14.21}, "notes": ["No form of CO⁻ was found that holds its electron and lies less than 1 eV above CO, in ωB97X-D3(BJ) and without zero-point energy."]}], "thresholds": [{"bond dissociation energy at 0 K": "CoCp(CO)2 → CoCp(CO) + CO", "eV": {"ωB97M-V": 1.11, "PBE0-D3(BJ)": 1.36, "r²SCAN-D4": 1.96, "B2GP-PLYP-D3(BJ)": 2.58, "CCSD(T)": 1.92}, "agreement": "They agree on its sign, and span 1.47 eV (132% of ωB97M-V's).", "of_which_eV": {"zero-point": -0.14, "spin–orbit": 0.0}}, {"dissociative ionisation": "e⁻ + CoCp(CO)2 → CoCp(CO)⁺ + CO + 2 e⁻", "eV": {"ωB97M-V": 8.3, "PBE0-D3(BJ)": 8.63, "r²SCAN-D4": 9.53, "B2GP-PLYP-D3(BJ)": 10.32, "CCSD(T)": 9.34}, "agreement": "They agree on its sign, and span 2.02 eV (24% of ωB97M-V's).", "of_which_eV": {"zero-point": -0.14, "spin–orbit": 0.0}, "dissociation_energy_of_CoCp(CO)2⁺_into_these_in_ωB97M-V_eV": 1.45}, {"dissociative ionisation": "e⁻ + CoCp(CO)2 → CoCp(CO) + CO⁺ + 2 e⁻", "eV": {"ωB97M-V": 15.32, "PBE0-D3(BJ)": 15.33, "r²SCAN-D4": 15.79, "B2GP-PLYP-D3(BJ)": 16.6, "CCSD(T)": 15.91}, "agreement": "They agree on its sign, and span 1.28 eV (8% of ωB97M-V's).", "of_which_eV": {"zero-point": -0.14, "spin–orbit": 0.0}, "dissociation_energy_of_CoCp(CO)2⁺_into_these_in_ωB97M-V_eV": 8.47}, {"dissociative attachment": "e⁻ + CoCp(CO)2 → CoCp(CO)⁻ + CO", "eV": {"ωB97M-V": 0.28, "PBE0-D3(BJ)": 0.54, "r²SCAN-D4": 0.89, "B2GP-PLYP-D3(BJ)": 2.22, "CCSD(T)": 0.83}, "agreement": "They agree on its sign, and span 1.94 eV (693% of ωB97M-V's).", "of_which_eV": {"zero-point": -0.21, "spin–orbit": -0.01}, "dissociation_energy_of_CoCp(CO)2⁻_into_these_in_ωB97M-V_eV": 0.82}, {"ion pair": "e⁻ + CoCp(CO)2 → CoCp(CO)⁻ + CO⁺ + e⁻", "eV": {"ωB97M-V": 14.49, "PBE0-D3(BJ)": 14.52, "r²SCAN-D4": 14.73, "B2GP-PLYP-D3(BJ)": 16.25, "CCSD(T)": 14.83}, "agreement": "They agree on its sign, and span 1.76 eV (12% of ωB97M-V's).", "of_which_eV": {"zero-point": -0.2, "spin–orbit": -0.01}}]}], "notes": ["In ωB97M-V the lowest dissociative ionisation here is e⁻ + CoCp(CO)2 → CoCp(CO)⁺ + CO + 2 e⁻, at 8.30 eV. It's the lowest in the other methods too.", "In ωB97M-V the lowest dissociative attachment here is e⁻ + CoCp(CO)2 → CoCp(CO)⁻ + CO, at 0.28 eV. Another is lower in B2GP-PLYP-D3(BJ)."]}, "structures": [{"species": "CoCp(CO)2", "spin": "singlet", "in_ωB97X-D3(BJ)": {"parts": [{"part": "Co", "count": 1, "Hirshfeld_charge_e": 0.0}, {"part": "Cp", "count": 1, "distances_Å": {"Co–C": [2.062, 2.062, 2.104, 2.105, 2.109]}, "Hirshfeld_charge_e": 0.04}, {"part": "CO", "count": 2, "distances_Å": {"Co–C": 1.749}, "Hirshfeld_charge_e": -0.02}], "angles_degrees": {"C–Co–C": [94], "C–Co–Cp": [133]}, "zero_point_energy_eV": 2.797, "atoms_Å": "Co 0.000 0.000 0.000; C -1.155 1.128 -1.356; C -1.418 1.498 -0.009; C -1.955 0.356 0.693; C -1.963 -0.729 -0.203; C -1.431 -0.263 -1.462; H -0.760 1.772 -2.140; H -1.278 2.490 0.419; H -2.268 0.339 1.736; H -2.280 -1.748 0.015; H -1.302 -0.873 -2.355; C 1.097 -1.280 -0.466; O 1.798 -2.127 -0.785; C 1.119 0.701 1.147; O 1.835 1.177 1.902"}}, {"species": "CoCp(CO)2⁺", "spin": "doublet", "⟨S²⟩_in_ωB97M-V": 0.78, "spins_relaxed": ["doublet", "quartet"], "starts_relaxed": {"by the learned potential": 44, "by DFT": 4}, "in_ωB97X-D3(BJ)": {"parts": [{"part": "Co", "count": 1, "Hirshfeld_charge_e": 0.2, "Hirshfeld_spin": 0.98}, {"part": "Cp", "count": 1, "distances_Å": {"Co–C": [2.068, 2.068, 2.114, 2.141, 2.141]}, "Hirshfeld_charge_e": 0.41, "Hirshfeld_spin": 0.0}, {"part": "CO", "count": 2, "distances_Å": {"Co–C": 1.862}, "Hirshfeld_charge_e": 0.2, "Hirshfeld_spin": 0.01}], "angles_degrees": {"C–Co–C": [100], "C–Co–Cp": [126]}, "zero_point_energy_eV": 2.792, "atoms_Å": "Co 0.000 0.000 0.000; C -1.383 1.019 -1.233; C -1.537 1.377 0.130; C -1.945 0.192 0.875; C -1.949 -0.885 -0.009; C -1.545 -0.387 -1.319; H -1.086 1.684 -2.045; H -1.450 2.384 0.541; H -2.171 0.158 1.942; H -2.181 -1.923 0.233; H -1.466 -0.987 -2.227; C 0.954 -1.558 -0.359; O 1.481 -2.528 -0.576; C 0.968 0.659 1.448; O 1.503 1.059 2.353"}}, {"species": "CoCp(CO)2⁻", "spin": "doublet", "⟨S²⟩_in_ωB97M-V": 1.05, "starts_relaxed": {"by the learned potential": 22, "by DFT": 2}, "in_ωB97X-D3(BJ)": {"parts": [{"part": "Co", "count": 1, "Hirshfeld_charge_e": -0.05, "Hirshfeld_spin": 1.21}, {"part": "Cp", "count": 1, "distances_Å": {"Co–C": [2.295, 2.306, 2.32, 2.324, 2.33]}, "Hirshfeld_charge_e": -0.46, "Hirshfeld_spin": 0.15}, {"part": "CO", "count": 2, "distances_Å": {"Co–C": 1.787}, "Hirshfeld_charge_e": -0.24, "Hirshfeld_spin": -0.18}], "angles_degrees": {"C–Co–C": [98], "C–Co–Cp": [131]}, "zero_point_energy_eV": 2.639, "atoms_Å": "Co 0.000 0.000 0.000; C -1.380 1.107 -1.462; C -1.683 1.603 -0.160; C -2.178 0.524 0.617; C -2.205 -0.639 -0.210; C -1.747 -0.268 -1.503; H -0.979 1.690 -2.294; H -1.505 2.620 0.195; H -2.466 0.568 1.668; H -2.540 -1.633 0.092; H -1.620 -0.939 -2.355; C 1.132 -1.242 -0.608; O 1.921 -2.031 -0.949; C 1.047 0.694 1.273; O 1.790 1.091 2.079"}}], "notes_on_the_results": {"doubts": ["ωB97M-V's adiabatic ionisation energy is 0.50 eV (7%) below the measured value that our check had for this molecule. Either may be at fault.", "ωB97M-V is 1.33 eV from CCSD(T) for e⁻ + CoCp(CO)2 → Co(CO)2⁺ + Cp + 2 e⁻ (and over 0.35 eV for the adiabatic ionisation energy, the vertical ionisation energy and 9 more thresholds), so the main value is unsure.", "CCSD(T) is unsure, since its triples move it by 1.55 eV for e⁻ + CoCp(CO)2 → Co(CO)2⁺ + Cp + 2 e⁻ (and over 0.6 eV for the adiabatic ionisation energy and 9 more thresholds).", "The double hybrid lies 1.88 eV outside the other functionals' range for the adiabatic electron affinity (and over 0.6 eV for the adiabatic ionisation energy, the vertical ionisation energy, the anion's vertical detachment energy and 6 thresholds). Either side may be wrong, as where one determinant describes a species badly.", "In ωB97M-V, CoCp(CO)2⁻ is a mixture of spins (⟨S²⟩ is 1.05, against 0.75 for a pure doublet), and no energy is corrected for that.", "In the reference determinant of B2GP-PLYP-D3(BJ), Co(CO)2 is a mixture of spins (⟨S²⟩ is 0.92, against 0.75 for a pure doublet), which makes B2GP-PLYP-D3(BJ) less sure.", "The methods disagree on the spin of Co(CO)2⁻: the triplet is lower in B2GP-PLYP-D3(BJ), by up to 0.11 eV. The relaxed Co(CO)2⁻ is taken as the singlet in every method.", "In ωB97M-V, Co(CO)2⁻ is a mixture of spins (⟨S²⟩ is 1.20, against 0.00 for a pure singlet), and no energy is corrected for that.", "The methods disagree on the spin of CoCp(CO)⁺: the doublet is lower in r²SCAN-D4, by up to 0.11 eV. The relaxed CoCp(CO)⁺ is taken as the quartet in every method.", "In ωB97M-V, CoCp(CO)⁻ is a mixture of spins (⟨S²⟩ is 0.94, against 0.75 for a pure doublet), and no energy is corrected for that.", "In B2GP-PLYP-D3(BJ), CoCp(CO)2⁺ at the neutral's structure slid away from the electronic state that it started in.", "In ωB97M-V, CoCp(CO)2 at the anion's structure is a mixture of spins (⟨S²⟩ is 0.22, against 0.00 for a pure singlet), and no energy is corrected for that."]}, "run_times": ["ωB97X-D3(BJ) relaxations of a neutral species, with its vibrations, and its single points in four functionals and with spin–orbit coupling, and its ions at that structure, its Hartree–Fock orbitals and its dipole in small fields, in PySCF, 2 runs (13 to 15 atoms): 1,307 to 2,057 s each on 8 vCPUs (AMD EPYC).", "CCSD(T) in a quadruple-zeta basis, in PySCF, 5 runs (15 atoms): 1,429 to 18,453 s each on 60 vCPUs (AMD EPYC, Intel Xeon).", "search over the ions' shapes, conformers and spins, with the learned potential OrbMol-v2, 4 runs (5 to 15 atoms): 20 to 103 s each on 4 vCPUs (AMD EPYC).", "ωB97X-D3(BJ) relaxations of a cation, with its vibrations, and its single points in four functionals and with spin–orbit coupling, in PySCF, 2 runs (13 to 15 atoms): 1,116 to 1,758 s each on 8 vCPUs (AMD EPYC).", "ωB97X-D3(BJ) relaxations of an anion, with its vibrations, and its single points in four functionals and with spin–orbit coupling, in PySCF, 2 runs (13 to 15 atoms): 1,872 to 2,156 s each on 8 vCPUs (AMD EPYC, Intel Xeon).", "ωB97X-D3(BJ) relaxations of a neutral species, with its vibrations, and its single points in four functionals and with spin–orbit coupling, and its ions at that structure, its Hartree–Fock orbitals and its dipole in small fields, in PySCF, 3 runs (2 to 10 atoms): 21 to 530 s each on 4 vCPUs (AMD EPYC).", "CCSD(T) in a quadruple-zeta basis, in PySCF, 6 runs (5 atoms): 399 to 913 s each on 16 vCPUs (AMD EPYC).", "ωB97X-D3(BJ) relaxations of a cation, with its vibrations, and its single points in four functionals and with spin–orbit coupling, in PySCF, 3 runs (2 to 10 atoms): 26 to 558 s each on 4 vCPUs (AMD EPYC).", "ωB97X-D3(BJ) relaxations of an anion, with its vibrations, and its single points in four functionals and with spin–orbit coupling, in PySCF, 2 runs (5 to 10 atoms): 441 to 952 s each on 4 vCPUs (AMD EPYC).", "CCSD(T) in a quadruple-zeta basis, in PySCF, 3 runs (10 atoms): 145 to 487 s each on 8 vCPUs (AMD EPYC, Intel Xeon).", "CCSD(T) in a quadruple-zeta basis, in PySCF, 6 runs (13 atoms): 4,908 to 12,064 s each on 32 vCPUs (AMD EPYC).", "CCSD(T) in a quadruple-zeta basis, in PySCF, 2 runs (2 atoms): 7 to 11 s each on 4 vCPUs (AMD EPYC).", "ωB97X-D3(BJ) relaxations of an anion, in PySCF (2 atoms): 14 s on 4 vCPUs (AMD EPYC).", "a repeat of two charges' ωB97M-V single points, for the orbital between them, in PySCF (15 atoms): 474 s on 8 vCPUs (AMD EPYC)."]}